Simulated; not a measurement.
{"property": "core-level binding energies and their shifts (XPS)", "surface": "bare Ru(0001)", "species": "What this step leaves on the surface.", "step": "Dissociative adsorption, on bare Ru(0001): BH₃ monomer dissociates at its bond to H", "equation": "BH₃ → BH₂* + H*", "notation": "A star marks what is bound to the surface. BH₃ arrives as a monomer. Such compounds can form dimers or chains, and the energies leave out what it takes to part those.", "molecules": ["BH₃, borane"], "structure_from": "r²SCAN+rVV10 in our DFT code relaxed it, after a search with a learned potential. In that functional the step's energy is -3.22 eV, where a negative one is downhill. That doesn't show that the step occurs, and the product may have lower forms.", "series": ["Core levels after a step on several surfaces: BH₃ monomer dissociates at its bond to H, changing the surface", "Core levels after a step on bare Ru(0001): BL₃ dissociates at its bond to L, changing the ligand L"], "slab": "The slab was cut from the bulk crystal, with 4 atomic layers. The lowest 2 are held at the bulk's places. Here its cell has 64 Ru, B and 3 H in all, on 1.01 nm², which makes 0.99 of the added species per nm².", "definition": "A binding energy is the energy that takes one electron out of that atom's core shell, with the other electrons relaxed and the nuclei held, as in the main line of an X-ray photoelectron spectrum (XPS). It counts from the Fermi level. For a shift from a gas, the clean face's work function is added. A shift is this line less the other, so that a positive one is a higher binding energy. Its initial-state part is the change in the depth of the shell's Kohn–Sham level without a hole, and its final-state part is the rest, which is negative where the hole is better screened. Satellites, multiplets and vibrations are left out.", "method": "Plane-wave PAW DFT in VASP 6.6.1, in r²SCAN, RPBE and PBEsol, all on that one structure, with a cutoff of 450 eV, real-space projectors, Gaussian smearing of 0.15 eV, a shifted 3×3 mesh, and the Coulomb kernel cut off across the vacuum. The PAW files are Ru, B and H. Each energy is the difference of two self-consistent total energies, with and without the hole (ΔSCF). The hole is spherical and has no spin, and the rest of the core is frozen. The runs have no spin. The electron goes to the Fermi level. Our own classical correction, for a charge and its mirror image with the calculated dipole, takes out the repulsion of the hole's periodic images. Charges are Bader's, from critic2, and count the hole's own. They're only a rough guide to a shift, since a hole makes its atom's basin swell, and the border between two atoms of one element moves easily. So a species' gain of Bader electrons overstates what the hole draws from the slab, most of all where its atom is bonded to the surface. A bond here is a distance within about 0.4 Å of the sum of two covalent radii.", "scale": "The calculation gives only differences, so each functional is made to match one measured line of each element, which no shift depends on: B 1s at 199.98 eV in BCl3 gas (as given by Beach, 1985); Ru 3d5/2 at 280 eV from the Fermi level in ruthenium (as given by the X-Ray Data Booklet).", "known_errors": "Our lab check was on faces of metals, clean and with atoms or small molecules. r²SCAN missed 19 measured shifts of the substrate's own top atoms by 0.07 eV on average, or 20% of their mean size (RPBE by 0.06 eV and PBEsol by 0.06 eV), and by 0.1 at most, and had the right sign in 15 of the 15 of 0.2 eV or more. It missed 34 binding energies by 0.20 eV on average, or 0.05% (RPBE by 0.26 eV and PBEsol by 0.27 eV), and by 0.7 at most. In a change of those from one species or surface to another it missed by 0.29 eV, or 23% of the changes' mean size. That met our own marks. It had no case like this one, with such a species on this sort of substrate, so these values' errors may be larger. On the molecules by which we chose the PAW files, r²SCAN's shifts differed on average from those of all-electron PySCF, whose whole core relaxes, by 0.10 eV for B (3%; 5 molecules; 0.12 eV in the final-state part alone) and 0.34 eV for Ru (5%; 3 molecules; 0.07 eV in the final-state part alone). In tests on Al, Cu or Ru, a line moved by 0.02 eV on average and 0.07 at most with the holes twice as far apart, at the same coverage (6 holes, in PBEsol); by 0.01 eV on average and 0.02 at most with a finer k-mesh (6 holes, in PBEsol); by 0.04 eV on average and 0.14 at most with a cutoff of 600 eV and exact projectors (6 holes, in r²SCAN). At the top of a tall species the holes' distance moved one by 0.11 eV. No thicker slab of a metal was tested. No shift of a surface species from a free molecule was checked against measurements, and such a one also has the error of the face's vacuum level. The lines are for this coverage, and include the field of the species in the other cells. In three PBEsol tests outside metals, a quarter of the coverage moved a line by 0.14 to 0.37 eV, or 14 to 27% of the species' change to the vacuum level. A line also depends on its structure: bonds 0.02 Å shorter moved one molecule's Hf 4f by 0.22 eV.", "substrate": {"about": "Its own lines are of a hole in a supercell of 96 atoms of the bulk crystal, at the slab's calculated lattice. The scales' crystals have lattices of their own, so even a pure metal's line can differ a little from the one that sets its scale.", "binding_energy_eV": {"Ru 3d5/2": {"r²SCAN": 279.99, "RPBE": 280.0, "PBEsol": 279.99}}, "clean_face's_work_function_eV": {"r²SCAN": 5.05, "RPBE": 4.87, "PBEsol": 5.17}, "work_function_with_the_species_in_r²SCAN_eV": 4.93}, "lines": [{"line": "B 1s", "atom": "B1", "which_is": "B in BH2, bonded to 2 H, and to 3 Ru of the surface", "atoms_like_it_with_itself": 1, "bond_lengths_ang": {"H": [1.32, 1.32], "surface Ru": [2.06, 2.06, 2.09]}, "height_over_the_clean_face's_outermost_heavy_atom_ang": 1.3, "binding_energy_eV": {"r²SCAN": 188.42, "RPBE": 188.8, "PBEsol": 188.75}, "shifts": [{"from": "free BH3's B bonded to 3 H", "eV": {"r²SCAN": -4.37, "RPBE": -4.56, "PBEsol": -4.26}, "initial-state_part_in_r²SCAN_eV": 1.07, "final-state_part_in_r²SCAN_eV": -5.44}], "in_r²SCAN": {"bader_charge_without_and_with_the_hole_e": [0.76, -0.49], "species'_gain_of_bader_electrons_with_the_hole": 1.33, "correction_for_the_hole's_images_already_included_eV": 0.0}}, {"line": "Ru 3d5/2", "atom": "Ru2", "which_is": "surface Ru bonded to H and 9 Ru, and to B of the species", "atoms_like_it_with_itself": 3, "bond_lengths_ang": {"H": [1.82], "Ru": "2.58 to 2.84", "species B": [2.06]}, "height_over_the_clean_face's_outermost_heavy_atom_ang": 0.0, "binding_energy_eV": {"r²SCAN": 279.81, "RPBE": 279.81, "PBEsol": 279.8}, "shifts": [{"from": "the substrate's own line", "eV": {"r²SCAN": -0.19, "RPBE": -0.19, "PBEsol": -0.19}, "initial-state_part_in_r²SCAN_eV": -0.23, "final-state_part_in_r²SCAN_eV": 0.04}], "in_r²SCAN": {"bader_charge_without_and_with_the_hole_e": [0.0, -0.3], "range_of_the_like_atoms'_initial-state_shifts_from_this_one_eV": [-0.08, 0.0], "correction_for_the_hole's_images_already_included_eV": 0.0}}, {"line": "Ru 3d5/2", "atom": "Ru3", "which_is": "surface Ru bonded to H and 9 Ru", "atoms_like_it_with_itself": 2, "bond_lengths_ang": {"H": [1.94], "Ru": "2.58 to 2.73"}, "height_over_the_clean_face's_outermost_heavy_atom_ang": 0.0, "binding_energy_eV": {"r²SCAN": 279.7, "RPBE": 279.71, "PBEsol": 279.72}, "shifts": [{"from": "the substrate's own line", "eV": {"r²SCAN": -0.29, "RPBE": -0.29, "PBEsol": -0.28}, "initial-state_part_in_r²SCAN_eV": -0.23, "final-state_part_in_r²SCAN_eV": -0.06}], "in_r²SCAN": {"bader_charge_without_and_with_the_hole_e": [0.01, -0.27], "correction_for_the_hole's_images_already_included_eV": 0.0}}], "agreement_of_the_functionals": {"shifts_whose_sign_they_agree_on": 3, "shifts_whose_sign_they_disagree_on": 0, "their_mean_span": "0.11 eV, or 7% of the shifts' mean size"}, "clean_face's_top_atoms'_binding_energies_in_r²SCAN_eV": ["Ru bonded to 9 Ru, 0.0 Å deep: 279.65", "Ru bonded to 12 Ru, 2.0 Å deep: 280.16"], "structure": {"about": "In Å, with z along the outward normal. The atoms with lines are numbered, and the rest of the species and the slab's nearest atoms follow.", "cell_ang": [[10.788, 0.0, 0.0], [-5.394, 9.343, 0.0], [0.0, 0.0, 19.0]], "atoms": ["B1 0.00 0.00 0.00", "Ru2 -1.38 -0.84 -1.27", "Ru3 4.10 -0.79 -1.31", "H -1.01 -0.68 0.51", "H 0.09 1.22 0.51", "Ru 0.04 1.62 -1.27", "H 2.74 -1.58 -0.18", "Ru 1.46 -0.84 -1.24", "Ru 5.44 -0.02 -3.38", "Ru -2.66 -0.03 -3.37", "Ru 2.73 -0.02 -3.37", "Ru 4.09 -2.36 -3.37", "Ru -1.31 -2.37 -3.38", "Ru -2.66 -3.15 -1.33", "Ru -4.02 -0.80 -1.33", "Ru 5.43 1.52 -1.33", "Ru 2.78 1.56 -1.33", "Ru 0.05 -0.03 -3.41", "Ru 5.44 -3.14 -1.33", "Ru 2.73 -3.15 -1.31", "Ru 0.04 -3.19 -1.33", "Ru -2.69 1.56 -1.33", "Ru 1.40 3.88 -1.33", "Ru -1.32 3.89 -1.33"]}, "run_times": ["the ground state of a slab in VASP, in PBEsol and then RPBE and then r²SCAN (68 atoms): 1,796 s on 16 vCPUs (AMD EPYC).", "a core hole of a slab in VASP, in PBEsol and then RPBE and then r²SCAN, 3 runs (68 atoms): 1,260 to 1,517 s each on 16 vCPUs (AMD EPYC)."]}